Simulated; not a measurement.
{"film": "amorphous In–Ga–Zn oxide (In:Ga:Zn = 5:1:3)", "defect": "a proton", "series": "Protons in whole cells of amorphous In–Ga–Zn oxides, from film to film", "method": "Plane-wave PAW DFT in our DFT code, at the one k-point (¼, ¼, ¼) and at the film's own fixed lattice. r²SCAN found the structures, with the middle of a smooth cutoff at 330 eV in the searches and then at 540 eV. HSE06, DD-PBE0 and HISS are single points at those structures, at 510 eV. DD-PBE0 has 1/ε∞ = 0.255 of exact exchange, by the film's calculated ε∞, and HISS is a double range-separated hybrid. An even number of electrons was relaxed without spin, and then tested for a lower magnetic state in r²SCAN, but not in the hybrids. \"HSE06, relaxed\" has each structure converged again in HSE06. The search alone was at the k-point (½, ½, ½). A site is named by the metals about its O in the perfect film. The proton was relaxed from three starts on every O, and from more on the lower ones, with no anneal of the film. The hydride was relaxed in holes throughout the cell, and again about the lowest. A minimum or a hop wasn't kept if its atoms that move over 0.5 Å are 20 or more, and form a chain across the cell, and so join their own images. A glass can relax for good when it's disturbed. So at low or limiting minima the defect was undone and the film relaxed, and any gain of over 0.05 eV was added back there, and at each minimum that is nearer to that film than to the first. That test can miss a gain, so a low site may still owe some of its depth to one. It can also find a gain that a form hadn't taken, which puts that form too high. At −1, H was also searched throughout the cell as a hydroxyl beside two electrons that metals trap, mostly by drawing two metals together as the O between them made way. That search was at (¼, ¼, ¼), and passed over any form whose undoing left the glass itself lower. Each such form has its own correction for images. It had no hops, so how fast it arises is unknown. The table's energies are r²SCAN single points at 540 eV on the search's structures. An O's lowest minimum may also be one that the search for hops came upon, and the low sites were searched hardest. The cell's lowest were relaxed again at 540 eV. A linear fit of ours, of the hybrids' energies to interatomic distances, then picked any further minima of charge +1 that a hybrid might put under the lowest, and up to three of those were converged too. One was passed over if it lay in another relaxed film, or if its own or a neighbour's undoing showed a gain in r²SCAN, or by that fit one of over half its depth in a hybrid. No value is the fit's. A formation energy has the Fermi level at the same method's conduction edge, with the atoms at rest, counts O from ½O₂ and H from ½H₂, and has Kumagai and Oba's correction for a charge's images, as the mean over the cell's converged structures at that charge. The level is the Fermi level at which the lowest forms that were found at the two charges tie, wherever they lie in the cell. It's counted from that edge, so one in the gap is negative. Lengths, charges and harmonic wavenumbers are r²SCAN's. In, Ga and Zn count as bonded to O within 2.65, 2.35 and 2.5 Å, and to H within 2.45, 2.2 and 2.25. A bond to O is broken or made if it passes that by 0.15 Å on both sides.", "film's_making": "The film is modelled by 6 cubic, periodic and stoichiometric cells of 168 atoms, with no surface and no hydrogen of their own. A learned potential cooled each from a melt, at 10 K/ps from 1,900 to 700 K, at no pressure. 2 more of this film's cells were dropped for beginning to crystallise. r²SCAN relaxed the cells to zero pressure, though a cube keeps a shear stress of about 1 GPa, and aged them: it put a vacancy (neutral, and +2) or a proton at each O, or a hydride beside each metal atom, relaxed, undid that and relaxed again, and kept any form that was over 0.04 eV lower with no O–O or metal–metal bond. A wider search can still find lower ones. A sputtered or ALD film isn't made so, and its structure may differ.", "known_errors": "In six cells of different compositions, r²SCAN's search for the proton went on with more starts at every O and about 70% more hops, which lowered the lowest site in one, by 0.06 eV. An anneal by a learned potential, of 32 ps at up to 900 K, then led to a deeper site in two, by 0.12 and 0.18 eV (9 and 15% of the long-range barrier), or in all six, by up to 0.5, if changes that span the cell count. None of those cells was of lowered density. Some of a site's depth in a hybrid may be a gain of the film's that r²SCAN lacks. The remaining tests were of defects at single sites in such films. Forms in five compositions were relaxed again in cells eight times as large, in r²SCAN at the lower cutoff and with no new search. Some bare vacancies then gave their electrons to the band, and fell by 0.4 to 1.5 eV (30% of r²SCAN's gap or more), so the small cell can hold forms that a film wouldn't. They were all three neutral ones whose filled level lay within 0.3 eV of the conduction edge, three of 13 from there to 0.7, and seven of nine at +1 within 0.6, but none of 13 deeper forms. With electrons kept at the defect, 39 levels moved by 0.05 eV (root mean square; 4% of that gap), and 81 formation energies by 0.06, but 20 others, in which more than five atoms move over 0.5 Å, by 0.18 (15%). At the same structures, 16 r²SCAN levels differed in VASP by 0.04 eV, and 40 formation energies by 0.07 (root mean squares; 3 and 5% of the gap). From each method's conduction edge, 29 levels lay on average 0.57 eV higher in r²SCAN than in the RPA with G₀W₀'s edge, and 0.40 higher in HSE06 (19 and 14% of G₀W₀'s gap). DD-PBE0's and HISS's differed from the RPA's by 2 and 5% of it (root mean squares), though their gaps are 17% wider. Those tests were made before the hydroxyl was searched at −1. With about twice the starts its energy stayed within 0.05 eV at 17 of 24 sites, fell at six, by up to 0.3 eV (about 25% of r²SCAN's gap), and rose at one, by 0.4. A site then also starts from the whole cell's other minima, which lowered about one in eight, by a median of 0.3 eV and up to 1.2. Others may be missed by as much. In cells eight times as large, 20 forms with two electrons trapped beside one H were relaxed again too. Five of the nine whose filled level lay over r²SCAN's conduction edge or within 0.3 eV of it gave them to the band, but none of 11 deeper ones. With their electrons kept, their levels moved by 0.05 eV (root mean square; 3% of r²SCAN's gap). With the hydroxyl, 13 r²SCAN levels differed in VASP by 0.02 eV (2% of the gap), and 11 lay on average 0.57 eV over the RPA's, HSE06's 0.36 over, DD-PBE0's 0.04 under and HISS's 0.06 over (19, 12, 1 and 2% of G₀W₀'s gap). The correction for images puts its whole charge at the H, which by a model of two point charges lowers its level by about 0.02 eV.", "lab_check": "We found no measured thermodynamic level or formation energy of this defect in an amorphous film, so those and their trends with composition are unchecked. r²SCAN and HSE06 make H a shallow donor in crystalline ZnO, In₂O₃ and β-Ga₂O₃, as H or muonium is observed to be, while DD-PBE0 and HISS put its (+1/−1) level 0.3 eV under β-Ga₂O₃'s conduction edge. In dense amorphous InGaZnO₄ each method makes the lowest H⁺ stabler than the lowest H⁻ up to the conduction edge, in all eight cells, and in HSE06 no neutral atom was stable at any of 58 sites, as measured carriers and muons imply. A hydroxyl beside two trapped electrons, which was searched after that check, is stabler than the cell's lowest H⁺ at the edge in one of them in DD-PBE0 and HISS, and in none in r²SCAN or HSE06. With no bar set, H⁻'s filled level there (at the 50 or so sites where it stood out from the valence band) was on average 27% shallower in HSE06 than a measured state that grows with H but may be OH's, and 3 to 6% deeper in HISS and DD-PBE0. Five of hydrogen's harmonic wavenumbers in crystalline ZnO and In₂O₃ were 5.3% from measured ones in r²SCAN (root mean square, with the stretches' anharmonicity taken out), which just misses our bar of 5%. HSE06's gap of amorphous InGaZnO₄ is 21% under measured ones, and DD-PBE0's and HISS's are 8 to 9% over.", "cell": {"name": "cell 1", "atoms": "In40 Ga8 Zn24 O96", "side_Å": 12.89, "film's_density_g/cm³": 6.31, "defects_per_cm³": "5e+20"}, "table_in_r²SCAN": {"columns": "the O and its metals; and at its lowest minimum, H's distances to that O and to the next in Å, the furthest move of an atom of the film in Å, and the energy. Energies are in eV, over the table's lowest.", "rows": ["72 In2GaZn 0.977 2.21 0.9 0.95", "73 In2Ga 0.983 1.92 0.6 1.08", "74 In2Zn2 0.972 2.04 0.7 1.49", "75 InZn3 1.017 1.57 0.8 1.20", "76 In3Ga 1.015 1.61 0.6 1.15", "77 In3Zn 0.994 1.73 0.6 0.63", "78 In3Zn 0.967 2.36 1.0 0.70", "79 In4 1.016 1.57 0.6 0.85", "80 In2GaZn 0.975 2.44 0.8 1.23", "81 In3Zn 1.015 1.61 0.7 0.51", "82 In3Zn 0.976 2.30 0.6 0.93", "83 In2GaZn 1.028 1.61 0.5 0.66", "84 In3Zn 0.986 2.04 0.9 0.70", "85 In3 1.038 1.56 0.5 0.44", "86 In3Zn 1.017 1.63 0.6 0.78", "87 In4 0.975 2.10 0.4 1.10", "88 In3Zn 1.031 1.52 0.7 0.76", "89 In3Zn 1.005 1.63 0.6 0.66", "90 InGaZn 1.002 1.69 0.6 0.49", "91 In4 0.985 1.75 0.8 1.08", "92 In4 0.968 2.19 0.6 0.89", "93 In2Zn2 0.970 2.10 0.9 1.19", "94 In4 0.966 2.45 0.8 0.62", "95 In2Zn 0.978 2.00 0.5 0.00", "96 In3Ga 0.990 2.07 0.5 1.58", "97 InGaZn 0.974 2.40 0.7 0.92", "98 In4 1.017 1.49 0.6 0.96", "99 In3Zn 1.000 1.82 0.7 0.93", "100 In2Zn2 1.007 1.65 0.9 0.63", "101 GaZn2 0.996 1.72 1.1 0.95", "102 InGa2Zn 0.985 2.10 0.9 1.70", "103 InGaZn2 0.986 1.84 0.5 0.87", "104 InZn3 0.966 2.80 0.8 0.68", "105 In4 0.980 1.98 0.7 0.92", "106 In2Zn2 0.985 2.02 1.7 0.89", "107 In2Zn2 0.995 1.83 0.6 0.52", "108 In2GaZn 0.970 2.72 0.7 1.43", "109 In2Zn2 1.000 1.65 0.6 0.58", "110 In4 1.045 1.46 0.6 0.46", "111 In2Zn2 1.011 1.58 0.5 0.97", "112 In2Zn 0.977 1.96 0.5 0.28", "113 In2Zn2 0.988 1.79 0.8 0.46", "114 In3Zn 0.973 2.11 1.0 0.43", "115 InGaZn2 0.986 1.99 0.9 1.17", "116 In2Zn2 0.973 2.06 0.8 0.59", "117 InGaZn 0.977 2.09 0.6 0.63", "118 In3Zn 0.986 1.70 0.9 1.09", "119 In3Zn 1.024 1.56 0.8 0.98", "120 In3Zn 1.007 1.66 1.2 1.24", "121 In2GaZn 1.011 1.62 0.7 0.70", "122 In2GaZn 0.981 2.15 0.6 0.97", "123 In2Ga 0.988 1.95 0.3 1.73", "124 In3Zn 0.977 2.28 0.9 1.32", "125 In3Zn 1.000 1.66 0.5 0.75", "126 InGaZn2 0.986 1.83 0.7 0.79", "128 In4 0.985 1.91 0.6 1.19", "129 InGaZn2 0.990 1.73 1.2 0.62", "130 In3Zn 0.979 1.87 0.7 0.81", "131 In3Ga 1.027 1.57 0.7 0.88", "132 In3Zn 0.994 1.65 0.6 1.25", "133 In2Zn2 0.978 1.71 0.8 0.54", "134 In3 0.965 2.24 1.2 0.43", "135 In3Zn 0.986 1.75 0.7 0.59", "136 In2Zn2 0.987 1.85 0.7 0.68", "137 In2Zn2 0.969 2.27 0.7 0.32", "138 InZn3 0.975 2.25 0.9 0.54", "139 In3 0.983 1.93 0.6 0.24", "140 GaZn2 0.976 2.24 0.4 1.48", "141 In2Zn2 0.969 2.27 0.7 1.02", "142 In2Zn2 0.968 2.70 0.6 0.45", "143 In2Zn2 0.990 1.82 0.6 1.17", "144 In2Zn2 0.984 1.89 1.0 0.92", "145 In3Zn 1.010 1.52 0.5 0.70", "146 In2GaZn 0.996 1.81 0.9 1.44", "147 In3Zn 0.974 1.97 0.8 0.64", "148 In4 0.989 1.72 0.8 0.53", "149 In3Zn 0.983 1.80 0.6 0.25", "150 InGaZn 0.970 2.62 0.6 0.80", "151 In3Zn 1.001 1.66 1.0 0.74", "152 In2Zn2 0.995 1.71 0.6 0.12", "153 In2GaZn 1.035 1.51 0.6 1.08", "154 InGa2 0.972 2.15 1.1 0.96", "155 InGaZn2 0.982 2.01 0.6 1.24", "156 In3Zn 0.994 1.70 0.6 0.94", "157 In2GaZn 0.978 2.07 0.8 1.86", "158 In4 1.040 1.50 0.5 0.61", "159 InZn3 0.989 1.84 0.9 0.68", "160 InGaZn 1.020 1.58 0.7 0.50", "161 In3 0.984 1.94 0.4 0.42", "162 In2Ga 0.992 1.72 1.8 0.54", "163 In2Zn 0.974 2.00 0.6 0.29", "164 In2Zn 0.995 1.74 1.0 0.68", "165 In3 0.973 2.23 0.6 0.38", "166 In3 0.969 2.28 0.6 0.98", "167 In3 0.979 2.07 1.0 0.24"], "mean_eV": 0.82, "standard_deviation_eV": 0.37, "mean_by_metals_eV": {"In2Zn": "0.31 at 4 sites", "In3": "0.45 at 7 sites", "InGaZn": "0.67 at 5 sites", "In2Zn2": "0.74 at 17 sites", "InZn3": "0.78 at 4 sites", "In3Zn": "0.80 at 23 sites", "In4": "0.84 at 11 sites", "InGaZn2": "0.94 at 5 sites", "In2Ga": "1.12 at 3 sites", "In2GaZn": "1.15 at 9 sites", "In3Ga": "1.20 at 3 sites"}}, "O_on_which_no_minimum_was_kept": {"In2Ga": 1}, "cell's_gap_eV": {"r²SCAN": 1.08, "HSE06": 2.11, "DD-PBE0": 2.85, "HISS": 3.04, "HSE06, relaxed": 2.16}, "lowest_at_charge_+1": [{"site": "O 95 (In2Zn)", "its_metals_in_the_perfect_film_(and_how_many_O_each_has)": "Zn at 1.98 Å (6 O), In at 2.07 Å (6 O), In at 2.11 Å (6 O)", "hydrogen_is": "a hydroxyl", "hydrogen": [{"nearest_O_Å": 0.978, "next_O_Å": 2.0, "between_those_O_Å": 2.96, "nearest_O's_metals": "In at 2.18 Å (6 O), Zn at 2.20 Å (6 O), In at 2.25 Å (6 O)", "Bader_charge_e": 0.58}], "H's_wavenumbers_cm⁻¹": [3474, 1046, 875], "film's_change": {"furthest_move": "Zn by 0.54 Å", "move_over_0.5_Å": "1 Zn", "bonds_broken": "1 Zn–O", "bonds_made": "1 Zn–O"}, "atoms_within_3.5_Å_xyz": "H 0.00 0.00 0.00; O 0.51 -0.53 -0.64; O -1.12 0.76 1.47; O -0.45 1.97 -0.92; In 1.51 1.18 -1.73; Zn -1.10 -1.56 -1.74; In -2.34 1.09 -0.33; In 1.99 -1.60 0.56; In 0.44 0.12 2.69; O 2.26 0.24 1.62; O -2.90 -0.86 -0.82; O 0.69 -1.97 2.36; O -1.32 -3.02 -0.04; O -0.97 -0.13 -3.16; In 0.02 3.28 0.66; O 2.01 2.68 -0.16", "formation_energy_eV": {"r²SCAN": -1.47, "HSE06": -1.34, "DD-PBE0": -1.03, "HISS": -1.05, "HSE06, relaxed": -1.3}}, {"site": "O 95 (In2Zn)", "its_metals_in_the_perfect_film_(and_how_many_O_each_has)": "Zn at 1.98 Å (6 O), In at 2.07 Å (6 O), In at 2.11 Å (6 O)", "hydrogen_is": "a hydroxyl", "hydrogen": [{"nearest_O_Å": 0.979, "next_O_Å": 1.98, "between_those_O_Å": 2.95, "nearest_O's_metals": "In at 2.18 Å (6 O), Zn at 2.21 Å (6 O), In at 2.25 Å (6 O)", "Bader_charge_e": 0.58}], "H's_wavenumbers_cm⁻¹": [3463, 1055, 877], "film's_change": {"furthest_move": "O by 0.28 Å"}, "atoms_within_3.5_Å_xyz": "H 0.00 0.00 0.00; O 0.51 -0.52 -0.65; O -1.12 0.75 1.45; O -0.44 2.00 -0.94; Zn -1.10 -1.56 -1.74; In 1.51 1.18 -1.74; In -2.32 1.11 -0.35; In 2.00 -1.58 0.54; In 0.46 0.15 2.67; O 2.28 0.26 1.60; O -2.88 -0.84 -0.82; O 0.70 -1.93 2.35; O -0.96 -0.12 -3.16; O -1.38 -3.05 0.02; O 2.02 2.69 -0.19; In 0.04 3.34 0.62", "formation_energy_eV": {"r²SCAN": -1.46, "HSE06": -1.34, "DD-PBE0": -1.03, "HISS": -1.04, "HSE06, relaxed": -1.31}}], "lowest_H⁻_at_charge_−1,_from_170_starts": [{"hydrogen_is": "H on metal", "hydrogen": [{"nearest_O_Å": 2.652, "its_metals": "In at 1.83 Å (5 O), Zn at 1.94 Å (4 O)", "Bader_charge_e": -0.43}], "H's_wavenumbers_cm⁻¹": [1443, 741, 674], "film's_change": {"furthest_move": "O by 0.61 Å", "move_over_0.5_Å": "1 O and 1 Zn", "bonds_broken": "2 In–O and 1 Zn–O", "bonds_made": "3 In–O and 1 Zn–O"}, "atoms_within_3.5_Å_xyz": "H 0.00 0.00 0.00; In -0.82 -0.33 -1.60; Zn 1.51 -0.78 0.94; O 2.22 -1.18 -0.84; O -0.96 0.75 2.36; O 0.69 1.15 -2.35; Ga 0.39 1.91 1.93; O 0.37 -1.97 2.01; O -1.65 -2.19 -0.89; O 2.01 0.98 1.84; Zn 2.38 0.40 -1.86; O -1.91 1.70 -1.67; O 0.28 3.14 0.53; In -0.19 3.06 -1.49; In -1.37 -2.95 1.09; O 0.08 -1.74 -3.02", "formation_energy_eV": {"r²SCAN": 0.57, "HSE06": 0.57, "DD-PBE0": 0.24, "HISS": 0.27, "HSE06, relaxed": 0.53}}, {"hydrogen_is": "H on metal", "hydrogen": [{"nearest_O_Å": 2.64, "its_metals": "In at 1.83 Å (5 O), Zn at 1.98 Å (4 O)", "Bader_charge_e": -0.43}], "H's_wavenumbers_cm⁻¹": [1438, 716, 684], "film's_change": {"furthest_move": "Zn by 0.52 Å", "move_over_0.5_Å": "1 Zn", "bonds_broken": "1 In–O and 1 Zn–O", "bonds_made": "2 In–O and 1 Zn–O"}, "atoms_within_3.5_Å_xyz": "H 0.00 0.00 0.00; In -0.84 -0.33 -1.59; Zn 1.52 -0.83 0.96; O 2.18 -1.23 -0.84; O -0.97 0.72 2.37; O 0.67 1.11 -2.37; Ga 0.37 1.87 1.91; O -1.65 -2.18 -0.82; O 2.00 0.96 1.81; O 0.35 -1.98 2.04; Zn 2.36 0.36 -1.85; O -1.94 1.68 -1.68; O 0.24 3.10 0.51; In -0.22 3.05 -1.51; In -1.40 -2.95 1.16", "formation_energy_eV": {"r²SCAN": 0.6, "HSE06": 0.56, "DD-PBE0": 0.23, "HISS": 0.22, "HSE06, relaxed": 0.52}}], "level_(+1/−1)_with_H⁻_alone_at_−1,_from_the_conduction_edge_eV": {"r²SCAN": 1.02, "HSE06": 0.95, "DD-PBE0": 0.63, "HISS": 0.64, "HSE06, relaxed": 0.91}, "methods_agree_on_its_sign": true, "lowest_hydroxyls_beside_two_trapped_electrons_at_charge_−1,_from_390_starts": [{"hydrogen_is": "a hydroxyl", "hydrogen": [{"nearest_O_Å": 0.986, "next_O_Å": 1.82, "between_those_O_Å": 2.78, "nearest_O's_metals": "Zn at 1.99 Å (4 O), In at 2.23 Å (6 O), Zn at 2.26 Å (5 O)", "Bader_charge_e": 0.61}], "trapped_electrons": {"of_the_highest_filled_level": "Ga with 3 O has 22% (and gains 0.68 e), In with 5 O has 15% (and gains 0.40 e)", "closest_of_those_metals": "Ga–In at 2.82 Å, against 4.65 in the perfect film"}, "H's_wavenumbers_cm⁻¹": [3303, 998, 950], "film's_change": {"furthest_move": "Ga by 1.29 Å", "move_over_0.5_Å": "1 Ga, 2 Zn, 4 O and 1 In", "bonds_broken": "2 In–O, 1 Ga–O and 2 Zn–O", "bonds_made": "1 In–O and 5 Zn–O"}, "atoms_within_3.5_Å_xyz": "H 0.00 0.00 0.00; O 0.09 0.96 0.21; O -0.61 -1.57 -0.70; Zn 1.93 1.72 0.23; In -0.91 2.06 -1.45; Ga 0.20 -1.26 -2.36; O 0.27 -1.62 2.21; Zn -1.44 1.67 1.71; O 0.25 0.62 -2.73; Zn 1.19 0.04 2.67; O -2.45 0.60 -1.57; In -2.78 -1.14 -0.28; O -2.87 0.30 1.34; In -0.32 -3.19 0.70; O -0.48 0.82 3.22; O 2.61 0.99 1.92; O -1.36 3.18 0.46", "formation_energy_eV": {"r²SCAN": 0.71, "HSE06": 0.55, "DD-PBE0": 0.23, "HISS": 0.4, "HSE06, relaxed": 0.51}}, {"hydrogen_is": "a hydroxyl", "hydrogen": [{"nearest_O_Å": 0.99, "next_O_Å": 1.71, "between_those_O_Å": 2.59, "nearest_O's_metals": "Zn at 1.98 Å (4 O), In at 2.11 Å (6 O)", "Bader_charge_e": 0.61}], "trapped_electrons": {"in_a_bond_whose_level_is_mixed_with_r²SCAN's_highest_valence_state,_or_lies_under_it": "Ga with 3 O (and gains 0.72 e), Zn with 2 O (and gains 0.44 e)", "closest_of_those_metals": "Ga–Zn at 2.51 Å, against 3.13 in the perfect film"}, "H's_wavenumbers_cm⁻¹": [3206, 1136, 868], "film's_change": {"furthest_move": "O by 2.52 Å", "move_over_0.5_Å": "1 O", "bonds_broken": "1 In–O, 1 Ga–O and 2 Zn–O", "bonds_made": "3 In–O and 1 Zn–O"}, "atoms_within_3.5_Å_xyz": "H 0.00 0.00 0.00; O 0.64 0.00 -0.75; O -0.40 0.66 1.52; Zn 2.15 -0.86 0.20; Ga 0.96 1.85 1.13; O 0.90 -2.05 1.24; In -0.34 -0.38 -2.58; O -1.12 -2.19 -1.67; O 2.60 0.94 1.13; In -0.85 -2.99 0.31; In -0.04 -0.83 3.02; O 0.82 3.08 -0.26; O -1.34 1.61 -2.53; Zn -2.36 2.15 -0.99; O -2.37 -2.01 1.44; In -2.42 1.36 2.03; O -3.38 0.85 0.08", "formation_energy_eV": {"r²SCAN": 0.84, "HSE06": 0.85, "DD-PBE0": 0.53, "HISS": 0.73, "HSE06, relaxed": 0.81}}, {"hydrogen_is": "a hydroxyl", "hydrogen": [{"nearest_O_Å": 0.988, "next_O_Å": 1.8, "between_those_O_Å": 2.76, "nearest_O's_metals": "Zn at 2.07 Å (4 O), In at 2.20 Å (6 O), In at 2.27 Å (6 O)", "Bader_charge_e": 0.61}], "trapped_electrons": {"of_the_highest_filled_level": "Zn with 3 O has 20% (and gains 0.47 e), In with 5 O has 18% (and gains 0.51 e)", "closest_of_those_metals": "Zn–In at 2.67 Å, against 4.14 in the perfect film"}, "H's_wavenumbers_cm⁻¹": [3274, 1101, 889], "film's_change": {"furthest_move": "Zn by 1.09 Å", "move_over_0.5_Å": "2 Zn, 1 O and 1 In", "bonds_broken": "2 In–O and 2 Zn–O", "bonds_made": "3 In–O and 1 Zn–O"}, "atoms_within_3.5_Å_xyz": "H 0.00 0.00 0.00; O 0.49 -0.29 0.81; O -0.69 0.07 -1.66; Zn 2.35 -0.24 -0.10; O -1.04 2.11 0.68; Zn -2.34 0.58 -0.47; In -0.97 -1.61 1.94; In 0.28 1.17 2.44; Ga 0.21 -1.36 -2.36; O 1.85 -1.44 -1.51; O -2.73 -0.79 0.84; Zn -0.68 1.60 -2.82; Zn 0.48 3.31 0.37; O -0.32 -3.34 0.84; O -1.41 0.10 3.18; O 3.18 1.41 0.24", "formation_energy_eV": {"r²SCAN": 0.82, "HSE06": 0.82, "DD-PBE0": 0.52, "HISS": 0.77, "HSE06, relaxed": 0.78}, "notes": ["Here, in r²SCAN, the highest filled level lies over the conduction edge or within 0.3 eV of it, so in a larger cell the band may take its electrons."]}], "that_level_with_the_lower_of_H⁻_and_a_hydroxyl_beside_two_trapped_electrons_eV": {"r²SCAN": 1.02, "HSE06": 0.95, "DD-PBE0": 0.63, "HISS": 0.64, "HSE06, relaxed": 0.91}, "methods_agree_on_that_one's_sign": true, "notes": ["The defect was undone at 85 minima of charge +1, and the film gained under 0.05 eV at each."], "run_times": ["rough r²SCAN relaxations of a search, in our DFT code, 55 runs (168 to 169 atoms): 58 to 629 s each on 8 vCPUs (AMD EPYC, Intel Xeon).", "r²SCAN single points at the search's sites, with the search for lower states, in our DFT code, 4 runs (169 atoms): 88 to 108 s each on one H200.", "r²SCAN single points at the search's sites, with the search for lower states, in our DFT code (169 atoms): 15 s on one H100.", "rough r²SCAN relaxations of a search, in our DFT code, 22 runs (169 atoms): 19 to 59 s each on one H200.", "r²SCAN relaxation and single point, in our DFT code, 9 runs (168 to 169 atoms): 14 to 19 s each on one H200.", "single points in HSE06, DD-PBE0, HISS, with the search for lower states, in our DFT code, 21 runs (168 to 169 atoms): 37 to 55 s each on one H200.", "HSE06 relaxation and single point, in our DFT code, 8 runs (168 to 169 atoms): 21 to 27 s each on one H200.", "single points in r²SCAN, HSE06, DD-PBE0, HISS, with the search for lower states, in our DFT code (168 atoms): 125 s on one H100.", "single points in HSE06, with the search for lower states, in our DFT code (168 atoms): 44 s on one H200.", "the whole cell's rough r²SCAN force constants, by finite differences, in our DFT code, 18 runs (169 atoms): 134 to 199 s each on one H200.", "HSE06 relaxation and single point, in our DFT code (169 atoms): 22 s on one H100.", "r²SCAN saddle search and single point, in our DFT code, 12 runs (169 atoms): 13 to 28 s each on one H200.", "HSE06 saddle search and single point, in our DFT code, 12 runs (169 atoms): 28 to 48 s each on one H200.", "the molecule H₂ in each method, in our DFT code (2 atoms): 44 s on one H200.", "r²SCAN saddle search and single point, in our DFT code, 6 runs (169 atoms): 198 to 264 s each on 8 vCPUs (AMD EPYC).", "single points in HSE06, DD-PBE0, HISS, with the search for lower states, in our DFT code, 6 runs (169 atoms): 39 to 51 s each on one H100.", "HSE06 saddle search and single point, in our DFT code, 6 runs (169 atoms): 29 to 34 s each on one H100.", "the whole cell's rough r²SCAN force constants, by finite differences, in our DFT code, 6 runs (169 atoms): 140 to 187 s each on one H100.", "r²SCAN force constants by finite differences, in our DFT code, 8 runs (169 atoms): 13 to 20 s each on one H200.", "rough r²SCAN relaxations of a search, in our DFT code, 103 runs (168 to 169 atoms): 113 to 3,572 s each on 4 vCPUs (AMD EPYC, Intel Xeon).", "r²SCAN relaxation and single point, in our DFT code, 6 runs (168 to 169 atoms): 144 to 263 s each on 8 vCPUs (AMD EPYC, Intel Xeon).", "single points in HSE06, DD-PBE0, HISS, with the search for lower states, in our DFT code, 3 runs (169 atoms): 1,132 to 2,546 s each on 16 vCPUs (Intel Xeon).", "HSE06 relaxation and single point, in our DFT code, 3 runs (169 atoms): 527 to 1,792 s each on 16 vCPUs (AMD EPYC, Intel Xeon).", "r²SCAN force constants by finite differences, in our DFT code, 3 runs (169 atoms): 316 to 330 s each on 8 vCPUs (AMD EPYC)."]}